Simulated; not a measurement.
{"formula": "K5NaO3", "space_group": "C2/m", "property": "Bader charges", "method": {"name": "r²SCAN, with Bader's analysis of the density", "program": "our DFT code", "known_error": "In our tests on over 100 crystals, our DFT code's and VASP's mean charges of an element differed by 0.01 e in the median, and by about 0.3 e at most, in perchlorates, where our DFT code's match a calculation with all the electrons."}, "notes": ["Sites are numbered by element in the order of the structure's list, and are given only where an element's atoms differ by 0.05 e or more.", "A Bader charge is not an oxidation state: in a salt it's usually smaller, and in an alloy it also counts how the atoms share the space.", "Our own script averages the atoms' charges, and gives any maximum of the density on a bond between two like atoms of a non-metal or metalloid to those atoms."], "values": {"mean_charges_e": {"K": 0.76, "Na": 0.82, "O": -1.53}, "charges_of_unlike_sites_e": {"O1": -1.55, "O2": -1.56, "O3": -1.54, "O4": -1.51}, "mean_basin_volumes_Å3": {"K": 23.8, "Na": 12.2, "O": 25.5}}, "structure": {"cell": {"a": 11.659, "b": 8.61, "c": 8.834, "beta": 107.68}, "sites": [["K", "4g", 0, 0.3026, 0], ["K", "4i", 0.2283, 0, 0.0558], ["K", "4i", 0.46, 0, 0.6458], ["K", "8j", 0.1892, 0.1792, 0.6347], ["Na", "4i", 0.0822, 0, 0.2889], ["O", "2a", 0, 0, 0], ["O", "2c", 0, 0, 0.5], ["O", "4i", 0.296, 0, 0.3756], ["O", "4i", 0.3399, 0, 0.8435]], "relaxed_in": "r²SCAN", "starting_structure": "a calculated one from the Alexandria database"}, "ground_state": {"method": "r²SCAN", "program": "our DFT code", "energy_above_hull_meV_per_atom": 88, "magnetic_order": "none"}, "notes_on_the_results": {"notes": ["The remaining notes are on the crystal's structure and ground state.", "At its size, the gap in r²SCAN is typically 20 to 40% too narrow, by our tests, and can be under half the real one."]}, "run_times": {"this_property": ["Our DFT code, r²SCAN single point with Bader charges (18 atoms, 100 k-points): 15 s on 16 vCPUs (Intel Xeon)."]}}